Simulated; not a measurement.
{"formula": "Ca4Ni2Zn3", "space_group": "C2/m", "property": "plasma frequency and Fermi velocity", "method": {"name": "r²SCAN", "program": "The DFT code and BoltzTraP2 26.3.1", "known_error": "In our tests on 28 metals, its plasma frequencies missed the measured ones by 13% in the median and were mostly too high, most of all in the magnets Fe and FeSn, at 1.7 and 2.6 times the measured."}, "notes": ["BoltzTraP2 interpolated the bands from 2118 irreducible k-points. The sums over the Fermi surface are at 300 K, without spin–orbit coupling. The plasma frequency is Drude's, unscreened. All electrons are taken to have one mean free path λ, which isn't calculated. Correlations that make electrons heavier are left out."], "values": {"plasma_frequency_eV": 3.38, "rms_fermi_velocity_1e5_m_per_s": 4.41, "resistivity_times_mean_free_path_1e-16_ohm_m2": 20.6, "lowest_plasma_frequency_eV": 2.77, "highest_plasma_frequency_eV": 3.83, "resistivity_times_mean_free_path_along_best_axis_1e-16_ohm_m2": 17.5, "resistivity_times_mean_free_path_along_worst_axis_1e-16_ohm_m2": 27.0}, "structure": {"cell": {"a": 15.442, "b": 3.921, "c": 7.085, "beta": 109.49}, "sites": [["Ca", "4i", 0.2306, 0, 0.1894], ["Ca", "4i", 0.4253, 0, 0.628], ["Ni", "4i", 0.4127, 0, 0.0481], ["Zn", "2a", 0, 0, 0], ["Zn", "4i", 0.0978, 0, 0.7523]], "relaxed_in": "r²SCAN", "starting_structure": "a calculated one from the Alexandria database"}, "ground_state": {"method": "r²SCAN", "program": "dft", "energy_above_hull_meV_per_atom": 13, "magnetic_order": "none"}, "notes_on_the_results": {"notes": ["The plasma frequency is 3.83 eV along b, 3.44 at 18° from [10−1] and 2.77 at 25° from [101], with a root mean square of 3.38. On their own k-mesh, these sums have 0.50 states per eV and atom at the Fermi level.", "The resistivity times λ is 17.5 × 10⁻¹⁶ Ω m² along b, 19.4 at 14° from [10−1] and 27.0 at 28° from [101], with a harmonic mean of 20.6."]}, "run_times": {"this_property": ["r²SCAN single point with band energies, 8 runs (9 atoms, 240 k-points): from 13 s (bands at 121 k-points) to 30 s (bands at 1,059 k-points) on 16 vCPUs (AMD EPYC), summing to 2.8 min.", "BoltzTraP2, band interpolation and Boltzmann transport, 4 runs (9 atoms): from 4 s (4 bands, 121 irreducible k-points) to 12 s (5 bands, 2,118 irreducible k-points) on 4 vCPUs (AMD EPYC), summing to 26 s.", "Together these used 47 vCPU-minutes."]}}